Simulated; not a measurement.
{"formula": "LaMg2SnN", "space_group": "P4/mmm", "property": "Mössbauer parameters", "of": {"nucleus": "119Sn"}, "method": {"name": "r²SCAN", "program": "dft", "known_error": "In our tests its isomer shifts missed 27 measured ones by 0.12 mm/s on average, and its splittings were typically a quarter off, and too large for tin(II)."}, "notes": ["The parameters are for atoms at rest. Velocities are for the γ ray of 23.87 keV. The splitting has the sign of eQVzz, for the excited level's tabulated quadrupole moment Q of −132 mb (Stone, IAEA, INDC(NDS)-0833, 2021).", "The isomer shift is against CaSnO₃ or SnO₂, from the density at the nucleus by a straight line that is fitted to the measured shifts of 27 sites. How well it ranks similar crystals hasn't been tested.", "Spin–orbit coupling is left out, which can move the gradients at and beside Sn. In our tests it moved some heavy elements' by next to nothing, and Bi's in Bi₂Se₃ by over half."], "values": {"sites": {"Sn": {"isomer_shift_mm_per_s": 1.89, "quadrupole_splitting_mm_per_s": -1.02, "Vzz_1e21_V_per_m2": 12.3, "asymmetry": 0, "Vzz_axis": "along c"}}}, "structure": {"cell": {"a": 4.56, "c": 4.985}, "sites": [["La", "1a", 0, 0, 0], ["Mg", "2e", 0, 0.5, 0.5], ["Sn", "1c", 0.5, 0.5, 0], ["N", "1b", 0, 0, 0.5]], "relaxed_in": "r²SCAN", "starting_structure": "a calculated one from the Alexandria database"}, "ground_state": {"method": "r²SCAN", "program": "dft", "energy_above_hull_meV_per_atom": 96, "magnetic_order": "none"}, "notes_on_the_results": {"notes": ["By Löwdin's projections, Sn's valence shell holds 1.49 s and 3.70 p electrons, of which the p orbital along the axis of Vzz holds 1.33 electrons, and the two across it 1.19 each on average. These counts move charge from anions to cations, so they compare only between sites with like neighbours, and to about 0.03 electron. In our tests an imbalance of under 0.2 electron followed the gradient poorly. In a few test crystals an s electron was worth about +3.6 mm/s of shift, and a p electron −0.4."]}, "run_times": {"this_property": ["r²SCAN single point with electric field gradients, 2 runs (5 atoms): 16 s (1,764 k-points) and 27 s (3,718 k-points) on 4 vCPUs (AMD EPYC).", "r²SCAN single point (5 atoms, 810 k-points): 12 s on 4 vCPUs (AMD EPYC).", "Together these used 3.7 vCPU-minutes."]}}